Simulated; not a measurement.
{"formula": "C2H4NaO6P", "space_group": "P2/c", "property": "effective masses", "method": {"name": "r²SCAN+rVV10 without spin–orbit coupling or phonons, as the bare bands' conductivity masses, averaged over each edge's carriers at 300 K", "program": "The DFT code and BoltzTraP2 26.3.1"}, "notes": ["A carrier's mass is the harmonic mean over directions.", "The distance to the next band is the least at one k-point, among the states within 0.1 eV of the edge.", "Coordinates of k are in the reciprocal axes of the conventional cell.", "The remaining notes are on the crystal's structure and ground state.", "The gap in r²SCAN+rVV10 is typically 20 to 30% too narrow, by our tests."], "caution": "Some of these results are doubtful; see the notes after them.", "values": {"electron_mass_mₑ": 5.4, "electron_masses_by_direction_mₑ": {"along b": 2.3, "at 10° from c": 11, "at 10° from the normal to the bc plane": 38}, "electron_mass_within_layers_mₑ": 4.2, "electron_density_of_states_mass_mₑ": 5.9, "effective_density_of_conduction_states_at_300_K_per_cm3": 3.6e+20, "conduction_bottom_at": "zone-boundary point k = (0, 0.5, 0)", "distance_to_the_next_conduction_band_eV": 0.0, "hole_mass_mₑ": 12, "hole_masses_by_direction_mₑ": {"at 3° from a": 6.3, "at 3° from the normal to the ab plane": 17, "along b": 27}, "hole_mass_within_layers_mₑ": 14, "hole_density_of_states_mass_mₑ": 13, "effective_density_of_valence_states_at_300_K_per_cm3": 1.2e+21, "valence_top_at": "near k = (0.5, 0.2, 0)", "distance_to_the_next_valence_band_eV": 0.0}, "structure": {"cell": {"a": 9.744, "b": 5.246, "c": 14.441, "beta": 130.31}, "sites": [["Na", "2a", 0, 0, 0], ["Na", "2f", 0.5, 0.3064, 0.25], ["H", "4g", 0.1062, 0.4783, 0.4555], ["H", "4g", 0.2436, 0.0966, 0.747], ["H", "4g", 0.2545, 0.3071, 0.8478], ["H", "4g", 0.4366, 0.2036, 0.4293], ["C", "4g", 0.1464, 0.4753, 0.68], ["C", "4g", 0.2746, 0.2916, 0.7815], ["P", "4g", 0.3817, 0.1853, 0.5558], ["O", "4g", 0.0187, 0.3844, 0.8927], ["O", "4g", 0.1896, 0.3168, 0.1677], ["O", "4g", 0.222, 0.2675, 0.5427], ["O", "4g", 0.348, 0.2687, 0.4388], ["O", "4g", 0.4343, 0.0906, 0.0866], ["O", "4g", 0.4537, 0.3571, 0.8347]], "relaxed_in": "r²SCAN+rVV10", "starting_structure": "a measured one from the Crystallography Open Database"}, "ground_state": {"method": "r²SCAN+rVV10", "program": "dft", "energy_above_hull_meV_per_atom": 97, "magnetic_order": "none"}, "notes_on_the_results": {"notes": ["HSE06 puts the valence top at zone-boundary point k = (0.5, 0, 0), so the holes' masses may differ from these."], "on_the_method": {"known_error": "We have no test on bands as narrow as its electrons' and holes', whose masses depend strongly on the functional, and whose real carriers often hop as small polarons."}}, "run_times": {"this_property": ["r²SCAN+rVV10 single point with band energies, 6 runs (56 atoms, 16 k-points): from 9 s (bands at 1 k-point) to 57 s (bands at 320 k-points) on 16 vCPUs (AMD EPYC), summing to 3.3 min.", "BoltzTraP2, band interpolation and Boltzmann transport (56 atoms, 14 bands, 329 irreducible k-points): 7 s on 4 vCPUs (AMD EPYC).", "Together these used 54 vCPU-minutes."]}}